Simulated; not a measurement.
{"formula": "Rb3Tl3CaCl8", "space_group": "R-3m", "property": "Bader charges", "method": {"name": "r²SCAN+rVV10, with Bader's analysis of the density", "program": "our DFT code", "known_error": "In our tests on over 100 crystals, our DFT code's and VASP's mean charges of an element differed by 0.01 e in the median, and by about 0.3 e at most, in perchlorates, where our DFT code's match a calculation with all the electrons."}, "notes": ["A Bader charge is not an oxidation state: in a salt it's usually smaller, and in an alloy it also counts how the atoms share the space.", "Our own script averages the atoms' charges, and gives any maximum of the density on a bond between two like atoms of a non-metal or metalloid to those atoms.", "The values leave out spin–orbit coupling.", "The remaining notes are on the crystal's structure and ground state.", "Without spin–orbit coupling, the gap in r²SCAN+rVV10 of a halide of Tl or Pb is typically about 10% too narrow.", "With spin–orbit coupling a gap in r²SCAN+rVV10 is usually too narrow, so it needn't be nearer the real one than the gap without."], "values": {"mean_charges_e": {"Rb": 0.86, "Tl": 0.74, "Ca": 1.6, "Cl": -0.8}, "mean_basin_volumes_Å3": {"Rb": 28.0, "Tl": 32.8, "Ca": 13.2, "Cl": 35.1}}, "structure": {"cell": {"a": 8.989, "c": 22.517}, "sites": [["Rb", "9d", 0.5, 0, 0.5], ["Tl", "9e", 0.5, 0, 0], ["Ca", "3a", 0, 0, 0], ["Cl", "6c", 0, 0, 0.2513], ["Cl", "18h", 0.1442, 0.8558, 0.0706]], "relaxed_in": "r²SCAN+rVV10", "starting_structure": "a calculated one from the Alexandria database"}, "ground_state": {"method": "r²SCAN+rVV10", "program": "our DFT code", "energy_above_hull_meV_per_atom": 42, "magnetic_order": "none"}, "notes_on_the_results": {"notes": ["The basins leave out 9% of the cell, where the density is under 0.001 electrons per bohr³."]}, "run_times": {"this_property": ["Our DFT code, r²SCAN+rVV10 single point with Bader charges (15 atoms, 108 k-points): 6 s on 16 vCPUs (AMD EPYC)."]}}